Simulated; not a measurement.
{"formula": "Zr6RuZn", "space_group": "I4/mmm", "property": "Bader charges", "method": {"name": "r²SCAN, with Bader's analysis of an all-electron density by linearised augmented plane waves (LAPW), on the structure that was relaxed by PAW", "program": "The DFT code, after a first analysis in the DFT code", "known_error": "LAPW is used since a first analysis by PAW showed a very flat density between the atoms. There a small change of the density can create, remove or multiply the electrons outside the atoms, and the DFT code warns that even a small error or strain can change an atom's charge by over 1 e. We give no figure for LAPW's own error, and these values are for one functional, one volume and one k-mesh, and for its default basis. A larger basis can still change or remove a faint maximum."}, "notes": ["Sites are numbered by element in the order of the structure's list, and are given only where an element's atoms differ by 0.05 e or more.", "A Bader charge is not an oxidation state: in a salt it's usually smaller, and in an alloy it also counts how the atoms share the space.", "Our own script averages the atoms' charges, and gives any maximum of the density on a bond between two like atoms of a non-metal or metalloid to those atoms.", "Electrons between the atoms, as in an electride, count as an atom's unless the density has a maximum there."], "structure": {"cell": {"a": 4.635, "c": 15.257}, "sites": [["Zr", "4e", 0, 0, 0.2499], ["Zr", "8g", 0, 0.5, 0.1096], ["Ru", "2a", 0, 0, 0], ["Zn", "2b", 0, 0, 0.5]], "relaxed_in": "r²SCAN", "starting_structure": "a calculated one from the Alexandria database"}, "values": {"mean_charges_e": {"Zr": 0.54, "Ru": -1.98, "Zn": -1.0}, "charges_of_unlike_sites_e": {"Zr1": 0.17, "Zr2": 0.72}, "mean_basin_volumes_Å3": {"Zr": 19.7, "Ru": 25.5, "Zn": 19.1}, "electrons_outside_the_atoms_per_formula_unit": 0.24}, "ground_state": {"method": "r²SCAN", "program": "dft", "energy_above_hull_meV_per_atom": 45, "magnetic_order": "none"}, "notes_on_the_results": {"notes": ["The density has maxima away from the nuclei, whose 0.24 electrons per formula unit belong to no atom.", "Those maxima are faint: on the way to a nearby nucleus the density falls by at most 0.035%. The charges of a formula unit's atoms add up to the electrons outside the atoms, and so depend on them too.", "A run by PAW on the same build, with a cutoff of 700 eV, has 0.22 electrons per formula unit outside the atoms, and the same charges within 0.01 e."]}, "run_times": {"this_property": ["r²SCAN single point with Bader charges (8 atoms, 512 k-points): 36 s on 4 vCPUs (AMD EPYC).", "r²SCAN all-electron LAPW single point with Bader charges (8 atoms, 512 k-points): 2.5 min on 4 vCPUs (Intel Xeon).", "r²SCAN single point with Bader charges (8 atoms, 512 k-points, 700 eV cutoff): 33 s on 4 vCPUs (Intel Xeon).", "Together these used 15 vCPU-minutes."]}}